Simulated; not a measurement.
{"formula": "Sc8Te3", "space_group": "C2/m", "property": "magnetic moments under pressure", "method": {"name": "r²SCAN, from cells of slightly less and more volume with the shape and atoms relaxed, at 0 K", "program": "dft", "known_error": "In our tests of r²SCAN on three strongly magnetic metals, the net moment's fall with pressure was within 12% of the measured one in two of them, but three times too small in YFe₂, and in 29 crystals whose d ln m/d ln V was 1 or more, another meta-GGA found no magnetic order in half, and typically differed by a factor of two in the rest."}, "notes": ["The values leave out spin–orbit coupling."], "caution": "Some of these results are doubtful; see the notes after them.", "structure": {"cell": {"a": 29.044, "b": 3.86, "c": 22.417, "beta": 122.62}, "sites": [["Sc", "4i", 0.0073, 0, 0.4124], ["Sc", "4i", 0.0116, 0, 0.932], ["Sc", "4i", 0.0619, 0, 0.7846], ["Sc", "4i", 0.1509, 0, 0.69], ["Sc", "4i", 0.1676, 0, 0.348], ["Sc", "4i", 0.2017, 0, 0.9709], ["Sc", "4i", 0.2392, 0, 0.5424], ["Sc", "4i", 0.2773, 0, 0.8972], ["Sc", "4i", 0.288, 0, 0.3668], ["Sc", "4i", 0.3023, 0, 0.7453], ["Sc", "4i", 0.3282, 0, 0.1545], ["Sc", "4i", 0.3664, 0, 0.5627], ["Sc", "4i", 0.4077, 0, 0.0888], ["Sc", "4i", 0.426, 0, 0.9312], ["Sc", "4i", 0.4373, 0, 0.4466], ["Sc", "4i", 0.4602, 0, 0.785], ["Te", "4i", 0.0562, 0, 0.3267], ["Te", "4i", 0.1048, 0, 0.1868], ["Te", "4i", 0.1303, 0, 0.5377], ["Te", "4i", 0.1308, 0, 0.0301], ["Te", "4i", 0.2595, 0, 0.2207], ["Te", "4i", 0.4251, 0, 0.3069]], "relaxed_in": "r²SCAN", "starting_structure": "a calculated one from the Materials Project"}, "values": {"log_moment_slope_with_log_volume": 1.73, "hydrostatic_bulk_modulus_GPa": 70.1}, "ground_state": {"method": "r²SCAN", "program": "dft", "energy_above_hull_meV_per_atom": 0, "magnetic_order": "ferrimagnetic", "kind_of_order_is_decided_in_this_method": false}, "notes_on_the_results": {"notes": ["With 2% less and more volume (steps of 0.02 in ln V), and the shape and atoms relaxed, in the same magnetic order, the pressure changes by +1.46 and −1.34 GPa, which is a bulk modulus of 70.1 GPa. Each 1% of volume changes a by 0.33%, b by 0.35% and c by 0.33%, and the angles too.", "The integral of the spin density's size, which is 0.09 μB per atom, changes by −3.22% when squeezed and by +3.71% when stretched, so d ln m/d ln V is 1.73. The net moment changes by −0.006 and +0.007 μB per formula unit.", "Its elastic constants didn't settle whether the structure is mechanically stable, and these results are for it with its symmetry kept.", "The remaining notes are on the crystal's structure and ground state.", "The magnetic order is undecided, since the lowest states are too close to rank with confidence. DFT often gives a metal weak moments that the real one lacks, so this one's may not be real."]}, "run_times": {"this_property": ["r²SCAN relaxation in a fixed cell, 7 runs (44 atoms, 90 k-points, spin-polarised): from 12 min (3 steps) to 18 min (4 steps) on 16 vCPUs (AMD EPYC), summing to 1.7 h."]}}